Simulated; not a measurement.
{"formula": "Mg2RuPt9", "space_group": "P4/mmm", "property": "Bader charges", "method": {"name": "r²SCAN, with Bader's analysis of the density", "program": "our DFT code", "known_error": "In our tests on over 100 crystals, our DFT code's and VASP's mean charges of an element differed by 0.01 e in the median, and by about 0.3 e at most, in perchlorates, where our DFT code's match a calculation with all the electrons."}, "notes": ["Sites are numbered by element in the order of the structure's list, and are given only where an element's atoms differ by 0.05 e or more.", "A Bader charge is not an oxidation state: in a salt it's usually smaller, and in an alloy it also counts how the atoms share the space.", "Our own script averages the atoms' charges, and gives any maximum of the density on a bond between two like atoms of a non-metal or metalloid to those atoms.", "Electrons between the atoms, as in an electride, count as an atom's unless the density has a maximum there.", "The values leave out spin–orbit coupling.", "The remaining notes are on the crystal's structure and ground state.", "The magnetic orders were compared without spin–orbit coupling, which is strong on Ru, and can change which is lowest.", "r²SCAN can give a metal moments that are too large, or that the real one lacks, and can choose the wrong order."], "structure": {"cell": {"a": 3.925, "c": 11.791}, "sites": [["Mg", "2g", 0, 0, 0.3357], ["Ru", "1a", 0, 0, 0], ["Pt", "1c", 0.5, 0.5, 0], ["Pt", "2e", 0, 0.5, 0.5], ["Pt", "2h", 0.5, 0.5, 0.3335], ["Pt", "4i", 0, 0.5, 0.1657]], "relaxed_in": "r²SCAN", "starting_structure": "a calculated one from the Alexandria database"}, "values": {"mean_charges_e": {"Mg": 1.66, "Ru": 0.61, "Pt": -0.44}, "charges_of_unlike_sites_e": {"Pt1": -0.21, "Pt2": -0.55, "Pt3": -0.55, "Pt4": -0.38}, "mean_basin_volumes_Å3": {"Mg": 4.9, "Ru": 13.2, "Pt": 17.6}}, "ground_state": {"method": "r²SCAN", "program": "our DFT code", "energy_above_hull_meV_per_atom": 16, "magnetic_order": "antiferromagnetic"}, "run_times": {"this_property": ["Our DFT code, r²SCAN single point with Bader charges (24 atoms, 324 k-points, spin-polarised): 90 s on 16 vCPUs (Intel Xeon)."]}}